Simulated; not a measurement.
{"formula": "CsErCdSe3", "space_group": "Cmcm", "property": "refractive index and optical absorption", "method": {"name": "r²SCAN+rVV10 by independent particles, moved to HSE06's gap, without excitons, local fields, phonons or spin–orbit coupling", "program": "our DFT code", "known_error": "We have no test with 4f electrons held in the core, and in our tests on 54 other crystals with direct gaps over 1.2 eV, it missed the refractive index measured below the gap by 3% on average."}, "notes": ["The 4f electrons of Er are held in the core, so every transition from or to them is missing, and the real crystal can absorb light below these onsets.", "The onsets share the error of HSE06's gap. In our tests on six semiconductors with 4f electrons in the core, HSE06's gap was narrower than the measured one, mostly an edge of absorption, by 0.35 eV on average and by up to 0.6.", "The remaining notes are on the crystal's structure and ground state.", "Er is calculated as trivalent, with its 4f electrons held in the core, so their moment and levels are left out. Its PAW file is pslibrary's, regenerated with an added f projector that was set by agreement with VASP.", "The gap in r²SCAN+rVV10 is usually too narrow, but the 4f levels that are left out, above all Pr's and Tb's, can really lie inside a wide gap, and make the real one narrower still."], "structure": {"cell": {"a": 4.21, "b": 15.84, "c": 10.998}, "sites": [["Cs", "4c", 0, 0.2568, 0.25], ["Er", "4a", 0, 0, 0], ["Cd", "4c", 0, 0.5436, 0.25], ["Se", "4c", 0, 0.941, 0.25], ["Se", "8f", 0, 0.3801, 0.5421]], "relaxed_in": "r²SCAN+rVV10", "starting_structure": "a calculated one from the Alexandria database"}, "values": {"refractive_index_at_long_wavelengths": 2.31, "electronic_permittivity": 5.36, "refractive_index_at_589_nm": 2.45, "refractive_index_at_589_nm_by_polarisation": {"along a": 2.48, "along b": 2.35, "along c": 2.52}, "birefringence_at_long_wavelengths": 0.129, "birefringence_at_589_nm": 0.167, "abbe_number": 12, "onset_of_direct_absorption_at_1_per_μm_eV": 3.2, "onset_above_band_gap_eV": 0.06, "onset_of_direct_absorption_at_10_per_μm_eV": 3.68, "direct_absorption_at_589_nm_per_μm": 0, "efficiency_of_an_ideal_solar_cell_0.5_μm_thick_by_direct_absorption_percent": 2.8}, "ground_state": {"method": "r²SCAN+rVV10", "program": "our DFT code", "energy_above_hull_meV_per_atom": 0, "magnetic_order_without_4f_moments": "none"}, "notes_on_the_results": {"notes": ["Every transition is moved up by 0.45 eV, which makes the least direct gap 3.14 eV, as in HSE06. That is also its band gap.", "The transition across r²SCAN+rVV10's least direct gap, at Γ, is allowed: its Kane energy 2|p|²/m is 1.86 eV, as a mean over polarisations (5.6 along a, 0.00 along b and 0.00 along c). Another strong transition lies only 0.11 eV higher, and isn't counted.", "Some polarisation reaches 1 per μm at 3.16 eV, and at 3.30 eV all of them do, a spread of 0.13 eV. By axis, it is first reached at 3.16 eV along a, 3.30 eV along b and 3.23 eV along c.", "Up to 10 eV, the mean ε₂, smoothed by 0.1 eV, has peaks of 9.0 at 4.7 eV, 8.5 at 5.3 eV and 7.5 at 6.1 eV.", "Sunlight (AM1.5G) offers 1.2 mA/cm² above the band gap of 3.14 eV, of which a film 500 nm thick on a mirror, with no reflection at its front, absorbs 1.1. With only the radiative loss of a perfect absorber with that gap, a film's efficiency would be 2.8%."]}, "run_times": {"this_property": ["Our DFT code, HSE06 single point with band energies (12 atoms, 48 k-points, bands at 1 k-point): 4.3 min on 16 vCPUs (Intel Xeon).", "Our DFT code, r²SCAN+rVV10 single point with independent-particle optics (12 atoms, 81 k-points, 163 bands, k·p interpolation between the k-points): 2.7 min on 4 vCPUs (Intel Xeon).", "Our DFT code, r²SCAN+rVV10 single point with independent-particle optics (12 atoms, 81 k-points, 1 k-point for the optics, 37 empty bands): 68 s on 4 vCPUs (Intel Xeon).", "Together these used 84 vCPU-minutes."]}}